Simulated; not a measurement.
{"formula": "AuRh2Te4", "space_group": "C2/m", "property": "Bader charges", "method": {"name": "r²SCAN, with Bader's analysis of the density", "program": "our DFT code", "known_error": "In our tests on over 100 crystals, our DFT code's and VASP's mean charges of an element differed by 0.01 e in the median, and by about 0.3 e at most, in perchlorates, where our DFT code's match a calculation with all the electrons."}, "notes": ["A Bader charge is not an oxidation state: in a salt it's usually smaller, and in an alloy it also counts how the atoms share the space.", "Our own script averages the atoms' charges, and gives any maximum of the density on a bond between two like atoms of a non-metal or metalloid to those atoms.", "Electrons between the atoms, as in an electride, count as an atom's unless the density has a maximum there.", "The values leave out spin–orbit coupling."], "values": {"mean_charges_e": {"Au": -0.16, "Rh": -0.17, "Te": 0.12}, "mean_basin_volumes_Å3": {"Au": 21.7, "Rh": 17.7, "Te": 28.3}}, "structure": {"cell": {"a": 13.443, "b": 4.168, "c": 7.013, "beta": 119.94}, "sites": [["Au", "2a", 0, 0, 0], ["Rh", "4i", 0.2472, 0, 0.2394], ["Te", "4i", 0.1407, 0, 0.7963], ["Te", "4i", 0.36, 0, 0.6838]], "relaxed_in": "r²SCAN", "starting_structure": "a calculated one from the Alexandria database"}, "ground_state": {"method": "r²SCAN", "program": "our DFT code", "energy_above_hull_meV_per_atom": 110, "magnetic_order": "none"}, "run_times": {"this_property": ["Our DFT code, r²SCAN single point with Bader charges (7 atoms, 560 k-points): 17 s on 16 vCPUs (Intel Xeon)."]}}